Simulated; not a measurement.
{"property": "migration barrier of a dopant or an impurity", "host": "YF3", "host_structure": "orthorhombic", "guest": "Ti", "defect": "interstitial Ti", "charge": 2, "unpaired_electrons": 2, "choice_of_charge": "A rough first look in r²SCAN tried the charges +4, +3 and +2. This one was taken as the lowest of those over part of the gap. It needn't be the stable one at a given Fermi level.", "definition": "The highest point of the lowest path that was found on which the guest can travel without end in at least one direction, counted from the defect's lowest form (a form is a relaxed local minimum), at a fixed charge and spin. As for diffusion in equilibrium, the path needn't pass through that form, though a guest that starts there has to get out of it first. The guest may take a host atom's site while that atom stays beside it (within 3.3 Å for the lowest form, unless the path has a lower one, and about 4.6 Å on the way, or 0.3 Å more in the larger cell). It leaves out the energy to form the defect, and any trapping at others.", "method": "Plane-wave PAW DFT in our DFT code, on the host's r²SCAN lattice, with the supercell fixed and all atoms free. Forms were relaxed from many starts and joined by climbing-image elastic bands, in r²SCAN at 420 eV, in 64 sites with one mean-value k-point. The search then went on from its low forms and hops in 256 sites with the Γ point. In all it took 104 relaxations and 79 bands in r²SCAN. r²SCAN's barrier is from single points on the deciding structures, at 520 eV with one mean-value k-point. HSE06's adds to each of those the change from r²SCAN to HSE06 in the 64-site cell, where both relaxed the forms and the bands. HSE06 had no search of its own. The number of unpaired electrons was held, and a path on which it changes could be lower. A charged cell has a uniform background, and no correction, which would nearly cancel in a barrier. There is no zero-point, thermal, spin–orbit or added dispersion term.", "known_errors": "Against measured barriers of interstitials, r²SCAN missed 13 in covalent semiconductors, mostly silicon, by 0.11 eV on average (at worst 0.75 too low); 5 of H, Li and He in TiO₂, SnO₂ and In₂O₃ by 0.42 eV on average (at worst 1.15 too low); and 10 loosely measured ones, most in nitrides, by 0.43 eV on average (at worst 1.15 too low). HSE06 did about as well. None was of a halogen or in HfO₂, ZrO₂ or Al₂O₃, and a measured barrier can include trapping or be along a harder direction. The search can miss a lower form or path. A second one, with other random starts and twice the effort, moved 3 of 97 barriers by over 0.1 eV. VASP, on the same structures, came within 0.02 eV of 18 r²SCAN barriers of closed-shell defects in hosts with a gap, on average, and 0.11 at worst.", "migration_barrier_eV": {"r2SCAN": 1.36, "HSE06": 1.34}, "r2SCAN_barrier_is_for_travel": "along [0 1 0]", "directions": {"about": "These are r²SCAN's as relaxed, and those by extent count from form A. Directions and planes are in the conventional cell, and stand for their equivalents, which together may span more dimensions than one path does. All but the lowest had a lighter search, and so are upper bounds.", "r2SCAN_barriers_by_extent_of_travel_eV": {"along [0 1 0]": 1.36, "in all three dimensions": 1.94}}, "path": {"about": "Structures and energies here are r²SCAN's as relaxed, before the final single points, and energies count from form A. A letter stands for all of a form's copies by symmetry, and a hop may be taken either way. Up to five of the lowest forms are listed, with those on the path. Other atoms than those named may lie well off their sites.", "forms": {"A": {"r2SCAN_energy_eV": 0.0, "is": "Ti between the sites. Nearest to the guest are 6 F at 1.99 to 2.06 Å."}, "B": {"r2SCAN_energy_eV": 1.16, "is": "Ti between the sites. Nearest to the guest are 6 F at 1.92 to 2.20 Å."}, "C": {"r2SCAN_energy_eV": 1.24, "is": "Ti between the sites. Nearest to the guest are 6 F at 1.94 to 2.10 Å."}, "D": {"r2SCAN_energy_eV": 1.39, "is": "Ti between the sites, with a displaced Y atom 2.7 Å from it. Nearest to the guest are 7 F at 1.98 to 2.45 Å."}, "E": {"r2SCAN_energy_eV": 1.64, "is": "Ti between the sites. Nearest to the guest are 7 F at 1.95 to 2.36 Å."}}, "hops": [{"hop": 1, "between": ["A", "B"], "largest_moves": "Ti by 1.5 Å", "r2SCAN_energies_along_it_eV": [0.0, 0.04, 0.35, 0.75, 1.12, 1.23, 1.16]}, {"hop": 2, "between": ["B", "B"], "largest_moves": "Ti by 1.1 Å", "r2SCAN_energies_along_it_eV": [1.16, 1.24, 1.36, 1.24, 1.16], "is_the_highest": true, "its_moments_or_occupations_change_on_the_way": true}], "a_sequence_of_hops_that_repeats": [1, 2, 1], "at_the_highest_saddle": "Nearest to the guest are 6 F at 1.90 to 2.25 Å."}, "r2SCAN_as_relaxed_by_sites_in_the_supercell_eV": {"64": 1.56, "256": 1.36, "64, for the larger cell's form and saddle": 1.56}, "structures": {"about": "The cells are the host's r²SCAN ones. The atoms are those within 4.5 Å of the guest, in Å from it, as r²SCAN relaxed them. The saddle needn't lie beside the lowest form.", "space_group": "Pnma (62)", "conventional_cell_ang": [[6.374, 0.0, 0.0], [0.0, 6.862, 0.0], [0.0, 0.0, 4.377]], "supercell_ang": [[12.748, 0.0, -8.754], [-12.748, 0.0, -8.754], [0.0, 13.723, 8.754]], "lowest_form": ["Ti 0.00 0.00 0.00", "F -0.31 -1.86 -0.61", "F 0.30 1.87 0.60", "F -1.04 -0.47 1.70", "F 1.03 0.48 -1.71", "F 1.95 -0.40 0.52", "F -1.95 0.40 -0.52", "F 1.02 0.43 2.75", "F -1.02 -0.43 -2.76", "Y 0.98 -1.82 2.29", "Y -0.98 1.83 -2.29", "Y -2.46 -1.88 0.36", "Y 2.45 1.89 -0.37", "Y -0.84 1.82 2.66", "Y 0.83 -1.82 -2.66", "F -0.94 -2.98 1.67", "F 0.94 2.98 -1.68", "F 2.07 -2.94 0.59", "F -2.08 2.95 -0.60", "F 2.95 -1.70 -1.80", "F -2.95 1.71 1.79", "F 3.31 1.72 1.74", "F -3.32 -1.71 -1.75", "F 4.17 0.44 -0.54", "F -4.17 -0.43 0.54", "F 1.08 3.04 2.78", "F -1.09 -3.04 -2.79", "F 1.05 -3.86 -1.70", "F -1.06 3.87 1.69", "Y 4.00 -1.72 0.24", "Y -4.01 1.73 -0.25", "F 3.14 -1.67 2.55", "F -3.15 1.67 -2.56", "F -2.15 0.43 3.88", "F -0.19 -1.72 4.11", "F 2.14 -0.42 -3.89", "F 0.19 1.73 -4.12", "F -2.16 -3.90 -0.51", "F 2.15 3.91 0.50"], "highest_saddle": ["Ti 0.00 0.00 0.00", "F 1.75 0.00 0.74", "F -1.16 -1.28 -1.02", "F -1.16 1.28 -1.02", "F -1.68 0.00 1.24", "F 0.08 -1.89 1.22", "F 0.08 1.89 1.22", "Y 0.32 0.00 2.72", "F 1.77 -1.20 -1.81", "F 1.77 1.20 -1.81", "Y -0.08 0.00 -2.88", "Y -3.15 0.00 -0.58", "Y 3.43 0.00 -0.64", "F 0.83 -3.44 -0.65", "F 0.83 3.45 -0.65", "F -2.27 0.00 -2.88", "F 2.12 -1.36 2.70", "F 2.12 1.36 2.71", "Y -1.36 -3.48 0.00", "Y -1.36 3.48 0.00", "F -0.07 -2.23 -3.04", "F -0.07 2.23 -3.04", "F 3.15 -2.14 0.24", "F 3.15 2.15 0.24", "F -3.18 -2.12 0.26", "F -3.18 2.12 0.26", "F -1.20 -1.28 3.62", "F -1.20 1.28 3.62", "Y 1.88 -3.42 1.67", "Y 1.88 3.42 1.67"]}, "warnings_in_any_run_including_those_set_aside": {"cutoff_below_recommended": "The cutoff of 420 eV is below the recommended 500 eV.", "changed_orbitals": "An atom's p, d or f electrons moved to other orbitals or atoms between two SCF runs.", "changed_spin": "The magnetic moment of an atom or the cell changed by 0.4 Bohr magnetons between two SCF runs.", "neb_electronic_states": "The barrier may be based on energies from two different electronic states.", "neb_end_point": "The first end point is at least 1.423 eV higher than another geometry on the same side of the energy maximum, so the barrier from this end point is underestimated."}, "run_times": ["a first look at one charge, with several r²SCAN relaxations side by side, in our DFT code (65 atoms): 271 s on 16 vCPUs (AMD EPYC).", "a stretch of the search, which is many r²SCAN relaxations and elastic bands, in our DFT code, 5 runs (65 to 257 atoms): 1,749 to 6,973 s each on 16 vCPUs (AMD EPYC).", "r²SCAN single point, in our DFT code, 4 runs (65 atoms): 7 to 15 s each on 16 vCPUs (AMD EPYC).", "r²SCAN single point, at the higher cutoff and on the finer mesh, in our DFT code, 6 runs (257 atoms): 120 to 222 s each on 16 vCPUs (AMD EPYC).", "relaxations in r²SCAN and then in HSE06, in our DFT code (65 atoms): 139 s on 16 vCPUs (AMD EPYC).", "elastic bands in r²SCAN and then in HSE06, with their ends' relaxations, in our DFT code, 5 runs (65 atoms): 685 to 998 s each on 16 vCPUs (AMD EPYC).", "HSE06 single point, in our DFT code (65 atoms): 76 s on 16 vCPUs (AMD EPYC)."]}